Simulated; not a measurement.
{"formula": "Ta6CoRh5", "space_group": "Immm", "property": "electric field gradients and quadrupole couplings", "method": {"name": "r²SCAN", "program": "dft", "known_error": "In our tests on 74 crystals, none a known magnet or with a U, 83 quadrupole couplings lay typically 10% from the measured ones, but small ones can be far off, and in four salts with nearly degenerate d orbitals Fe's Mössbauer splittings were mostly 1.6 to 3 times too large."}, "notes": ["The gradients are for atoms at rest. Vzz is the tensor's principal value of largest size. A coupling is the size of eQVzz/h, for the isotope's tabulated quadrupole moment Q (Stone, IAEA, INDC(NDS)-0833, 2021). A site's number counts its element's sites in the structure's order.", "Spin–orbit coupling is left out, which can move the gradients at and beside Ta. In our tests it moved some heavy elements' by next to nothing, and Bi's in Bi₂Se₃ by over half.", "The gradients are those of the magnetic state, whose order, uneven filling of the orbitals or slight distortion can give a site a gradient or an asymmetry that the structure's symmetry forbids. Where it makes a site's atoms differ, the largest is given. An NQR line leaves out the hyperfine field of that order, which would split it.", "The remaining notes are on the crystal's structure and ground state.", "r²SCAN puts the magnetic metals Cr, Fe and Co too low in energy beside many of their compounds, so one that has been made can seem unstable, most of all where that element is among its competing phases.", "r²SCAN can give a metal moments that are too large, or that the real one lacks, and can choose the wrong order."], "caution": "Some of these results are doubtful; see the notes after them.", "values": {"sites": {"Ta1": {"Vzz_1e21_V_per_m2": null}, "Ta2": {"Vzz_1e21_V_per_m2": null}, "Co": {"Vzz_1e21_V_per_m2": -0.94, "asymmetry": 0.37, "Vzz_axis": "along b", "isotope": "59Co", "quadrupole_coupling_size_MHz": 9.57, "highest_NQR_line_MHz": 2.02}, "Rh1": {"Vzz_1e21_V_per_m2": 1.75, "asymmetry": 0.06}, "Rh2": {"Vzz_1e21_V_per_m2": 1.04, "asymmetry": 0.2}, "Rh3": {"Vzz_1e21_V_per_m2": 1.64, "asymmetry": 0.1}}}, "structure": {"cell": {"a": 4.032, "b": 7.573, "c": 12.101}, "sites": [["Ta", "4g", 0, 0.2422, 0], ["Ta", "8l", 0, 0.2541, 0.3347], ["Co", "2b", 0, 0.5, 0.5], ["Rh", "2c", 0.5, 0.5, 0], ["Rh", "4i", 0, 0, 0.167], ["Rh", "4j", 0.5, 0, 0.3344]], "relaxed_in": "r²SCAN", "starting_structure": "a calculated one from the Alexandria database"}, "ground_state": {"method": "r²SCAN", "program": "dft", "energy_above_hull_meV_per_atom": 58, "magnetic_order": "ferromagnetic", "kind_of_order_is_decided_in_this_method": false}, "notes_on_the_results": {"notes": ["In 10²¹ V/m², Vzz comes out as −0.64 (asymmetry 0.14) at Ta1 and −0.25 (asymmetry 0.43) at Ta2. That isn't given as a value, since it changes much with the k-points.", "At Co, a coarser mesh of k-points changes the gradient by 7%.", "By Löwdin's projections, Co's d orbitals hold 7.78 electrons, and dxy + dx²−y² − (dxz + dyz)/2 − dz² is +0.02, with z along the axis of Vzz. These counts move charge from anions to cations, so they compare only between sites with like neighbours, and to about 0.03 electron. A positive imbalance makes Vzz more positive, but uneven p orbitals, which aren't counted, often outweigh it.", "At Rh1, Rh2 and Rh3, a coarser mesh of k-points may change the gradient by up to a quarter, or by 0.04 × 10²¹ V/m² where it is small.", "The remaining notes are on the crystal's structure and ground state.", "The magnetic order is undecided, since the lowest states are too close to rank with confidence."]}, "run_times": {"this_property": ["r²SCAN single point with electric field gradients, 2 runs (12 atoms, spin-polarised): 63 s (540 k-points) and 1.9 min (1,080 k-points) on 16 vCPUs (Intel Xeon).", "r²SCAN single point (12 atoms, 540 k-points, spin-polarised): 67 s on 16 vCPUs (Intel Xeon).", "Together these used 65 vCPU-minutes."]}}